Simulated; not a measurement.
{"material": "amorphous SiO₂/largely crystalline HfO₂ with an oxide layer of 50% Mg and 50% Ti", "family": "dipole layers between amorphous silica and largely crystalline hafnia", "design": {"dopant": "Mg", "codopant": "Ti", "share": 50}, "added_cations_1e14_per_cm2": {"Mg": 3.63, "Ti": 3.63}, "method": "Learned potentials made this structure. NEP89 quenched the two films, and PET-MAD relaxed them, and then, with every mass set to 25 u, melted the middle of the stack at 5000 K, held it at 3200 K for 4.5 ps, cooled it to 1400 K in 9 ps and then to 100 K, and relaxed it. r²SCAN at 500 eV (PAW, Γ point, dipole correction) then relaxed it for up to 12 steps, towards 0.12 eV/Å. Atoms tagged 0 stayed where the potentials put them, and those tagged 2 moved as one body. The undoped stacks' and crystalline oxides' values were calculated beforehand in the DFT code, with the same PAW files. A threshold shift is the vacuum step of a blank, which is the same stack with a layer of HfO₂, less this stack's.", "check_against_measurements": "This method missed its check: for six elements, differences between mean shifts were 0.32 V off, where 0.25 was allowed and predicting no change gives 0.44. That supports a large change's direction, and not its size. The other quantities are unchecked. Measured with Ti alone, in other stacks: about +0.25 V for 1 nm of its oxide (Maeng et al., Applied Physics Letters 96, 082905, 2010).", "limits": "There is no silicon channel, gate metal or fixed charge, and the layer was put at the interface by hand. The potentials have no explicit long-range electrostatics. PET-MAD's energies favour large dipoles more than r²SCAN's do, so it probably exaggerates differences between layers. The slab's free faces can set its gap. The melt's height is fixed by an assumed volume for each oxide, which the added thickness mostly repeats.", "note": "This is one small glass. Its step scatters from glass to glass by 0.6 to 1.2 V, depending on the layer, so only the mean of many is a prediction. A state's shares are as the DFT code divides it among the atoms, and another division would give other shares.", "zero_of_the_shifts": "The blank only adds HfO₂ to HfO₂, which should shift nothing, yet its vacuum step lies 0.26 ± 0.05 V from that of the stack with no layer, for an unknown cause. So the zero of these shifts is unsure by about that much, and those from the blank were mostly more negative than the measured ones. This layer's mean shift is negative from the blank and positive from the stack with no layer, so the calculation doesn't show which way it moves a threshold.", "threshold_shift_of_all_cells_V": {"mean": -0.203, "standard_error": 0.084, "cells": 128, "mean_from_the_stack_with_no_layer": 0.062}, "r2SCAN": {"vacuum_step_hafnia_less_silica_eV": -1.14, "slab_gap_eV": 3.225, "highest_filled_state_shares": {"Si": 0.0, "O": 0.94, "Hf": 0.06, "Mg": 0.0, "Ti": 0.0}, "lowest_empty_state_shares": {"Si": 0.0, "O": 0.22, "Hf": 0.06, "Mg": 0.01, "Ti": 0.71}, "threshold_shift_V": -0.942, "largest_force_left_eV_per_angstrom": 0.086, "dopants": {"Mg": {"effective_coordination_number": 3.88, "oxygen_bond_angstrom": 2.041, "share_of_its_oxygens_on_Si": 0.4, "share_of_its_oxygens_on_Hf": 0.73}, "Ti": {"effective_coordination_number": 3.89, "oxygen_bond_angstrom": 1.828, "share_of_its_oxygens_on_Si": 0.47, "share_of_its_oxygens_on_Hf": 0.47}}, "Si_O_Si_bridges": 40, "oxygens_on_one_Si": 16, "O_O_bonds": 0}, "structure_from_the_learned_potentials": {"cell_angstrom": [10.5, 10.5, 29.0], "elements": "Si Si Si O O Si O Si O O O O O Si O Si O Si O O O Si O O Si O O O O O Si Si Si O Si Si O Si O O O O Si O Si O O O O O Si Si O O O Si Si O O O Si O O Si O O O O O O O O Hf O O O Hf O O O O O O O O O O O Hf Hf O O O O Hf O Hf Hf Hf Hf Hf O O O O Hf O Hf O Hf Hf O O O O Hf O O Hf O Hf Hf Hf O O Hf Hf O Hf Hf O O O O Hf O O O O O O O O O O O Mg O Ti Ti O O O O O Mg Mg O O Ti Ti O Mg O", "tags": "10000010011110101010001000001111110011000001101000111111111011110110100012221221221222211111122111212121121212221121112221122111221221211122122111111111111111111111", "positions_angstrom": [[2.947, 5.41, 11.576], [4.351, 6.326, 9.051], [2.448, 8.462, 8.202], [2.838, 4.144, 6.362], [7.627, 9.33, 5.504], [5.653, 1.527, 7.951], [5.186, 0.726, 9.259], [7.677, 0.293, 6.198], [6.146, 0.677, 6.632], [1.088, 8.982, 12.88], [6.334, 4.728, 11.342], [3.858, 6.32, 10.587], [1.01, 8.642, 15.728], [7.079, 5.138, 6.304], [7.52, 9.596, 10.616], [1.261, 4.443, 6.612], [2.163, 4.33, 10.645], [0.442, 7.311, 6.552], [5.039, 9.002, 10.722], [1.574, 8.473, 6.818], [0.241, 3.421, 5.81], [9.214, 2.897, 6.127], [6.16, 3.842, 14.132], [8.537, 1.519, 5.468], [8.112, 7.9, 6.134], [5.745, 7.101, 8.892], [7.882, 7.853, 7.755], [10.353, 6.924, 8.003], [10.088, 3.692, 10.584], [9.609, 10.44, 12.066], [0.179, 7.476, 9.497], [9.078, 10.004, 10.547], [9.448, 3.77, 12.132], [0.352, 6.11, 10.302], [7.291, 6.694, 8.744], [4.309, 4.074, 7.04], [6.749, 7.296, 12.027], [7.455, 5.889, 11.514], [3.362, 9.729, 8.55], [4.557, 2.524, 7.353], [8.149, 4.062, 5.743], [8.451, 0.153, 7.616], [8.473, 1.536, 8.485], [9.723, 8.637, 10.069], [4.196, 10.14, 9.888], [7.405, 5.312, 7.896], [1.549, 8.317, 9.517], [3.285, 7.091, 8.116], [7.002, 2.208, 8.554], [9.685, 7.836, 5.7], [10.422, 9.815, 15.856], [6.039, 5.47, 16.527], [8.068, 6.432, 10.098], [3.982, 4.774, 12.703], [6.204, 9.953, 18.434], [0.51, 10.451, 13.013], [6.43, 8.812, 11.527], [9.176, 0.944, 9.827], [6.126, 9.42, 15.705], [4.376, 4.826, 8.475], [3.25, 0.937, 12.448], [8.33, 2.641, 12.388], [6.579, 9.73, 12.866], [0.741, 4.579, 9.86], [0.984, 4.418, 8.231], [3.209, 0.247, 10.98], [3.879, 0.019, 13.652], [9.368, 2.627, 7.725], [8.705, 5.257, 12.301], [7.318, 6.586, 5.57], [1.026, 5.926, 5.974], [5.529, 4.662, 6.115], [0.505, 10.126, 19.145], [3.721, 6.532, 21.71], [6.209, 1.286, 23.469], [3.722, 10.032, 21.712], [5.695, 2.96, 19.081], [6.251, 6.533, 21.512], [1.004, 6.528, 21.533], [6.653, 1.334, 14.284], [6.208, 4.784, 23.466], [3.409, 1.278, 23.53], [8.906, 9.072, 15.896], [8.648, 8.28, 23.532], [0.963, 4.779, 23.489], [6.208, 8.289, 23.462], [8.978, 3.025, 21.718], [7.263, 5.946, 15.534], [7.667, 10.433, 19.803], [4.074, 9.976, 19.133], [2.351, 4.526, 19.333], [10.207, 4.784, 19.875], [1.917, 4.979, 15.428], [6.25, 10.039, 21.508], [2.26, 6.529, 23.113], [4.703, 1.29, 19.864], [9.162, 6.546, 19.301], [1.329, 7.405, 14.028], [10.096, 1.277, 22.012], [7.37, 2.903, 15.558], [7.501, 10.03, 23.097], [10.058, 1.232, 19.95], [1.005, 10.03, 21.532], [2.631, 6.654, 17.803], [2.274, 9.021, 19.176], [2.26, 3.028, 23.112], [5.812, 6.726, 17.494], [10.093, 4.777, 22.015], [10.37, 8.221, 19.891], [7.501, 6.53, 23.099], [2.26, 10.03, 23.113], [8.978, 10.028, 21.716], [4.756, 8.223, 19.907], [9.974, 6.671, 14.545], [6.253, 3.028, 21.51], [0.689, 3.43, 15.092], [7.283, 1.792, 19.42], [7.629, 5.359, 19.227], [7.501, 3.026, 23.098], [3.408, 8.279, 23.529], [4.84, 4.782, 21.993], [2.563, 1.484, 17.074], [2.857, 4.758, 17.334], [1.005, 3.024, 21.53], [3.724, 3.031, 21.714], [6.144, 6.644, 19.431], [0.937, 3.198, 19.409], [2.029, 1.994, 15.242], [4.838, 8.283, 21.991], [4.841, 1.282, 21.992], [9.244, 3.256, 15.571], [0.964, 8.281, 23.49], [8.647, 4.776, 23.53], [7.68, 7.954, 19.672], [10.094, 8.28, 22.015], [4.534, 5.128, 16.014], [4.005, 2.836, 17.645], [3.578, 10.198, 17.17], [0.965, 1.281, 23.49], [8.651, 1.276, 23.531], [3.111, 7.467, 14.845], [8.978, 6.529, 21.72], [3.407, 4.781, 23.528], [5.107, 4.755, 19.818], [0.538, 0.197, 17.086], [1.618, 1.078, 12.682], [2.122, 6.967, 19.694], [2.018, 6.225, 12.585], [5.459, 3.634, 12.565], [8.792, 7.03, 15.768], [7.44, 1.241, 16.673], [0.174, 3.687, 13.19], [4.304, 2.178, 12.315], [1.962, 1.246, 19.028], [9.489, 6.641, 17.335], [2.795, 8.258, 16.64], [8.023, 0.864, 12.942], [10.298, 0.238, 14.473], [1.216, 3.295, 17.349], [7.395, 10.029, 16.984], [5.595, 10.37, 14.302], [8.86, 9.963, 18.319], [3.563, 5.634, 14.44], [6.52, 3.961, 17.128]]}, "structure_after_r2SCAN": {"cell_angstrom": [10.5, 10.5, 29.0], "elements": "Si Si Si O O Si O Si O O O O O Si O Si O Si O O O Si O O Si O O O O O Si Si Si O Si Si O Si O O O O Si O Si O O O O O Si Si O O O Si Si O O O Si O O Si O O O O O O O O Hf O O O Hf O O O O O O O O O O O Hf Hf O O O O Hf O Hf Hf Hf Hf Hf O O O O Hf O Hf O Hf Hf O O O O Hf O O Hf O Hf Hf Hf O O Hf Hf O Hf Hf O O O O Hf O O O O O O O O O O O Mg O Ti Ti O O O O O Mg Mg O O Ti Ti O Mg O", "tags": "10000010011110101010001000001111110011000001101000111111111011110110100012221221221222211111122111212121121212221121112221122111221221211122122111111111111111111111", "positions_angstrom": [[2.78, 5.609, 11.596], [4.351, 6.326, 9.051], [2.448, 8.462, 8.202], [2.838, 4.144, 6.362], [7.627, 9.33, 5.504], [5.653, 1.527, 7.951], [5.145, 0.772, 9.273], [7.677, 0.293, 6.198], [6.146, 0.677, 6.632], [0.859, 9.071, 12.985], [6.164, 4.838, 11.378], [3.774, 6.39, 10.566], [0.671, 8.898, 15.773], [7.079, 5.138, 6.304], [7.429, 9.605, 10.581], [1.261, 4.443, 6.612], [2.064, 4.446, 10.706], [0.442, 7.311, 6.552], [4.932, 9.1, 10.785], [1.574, 8.473, 6.818], [0.241, 3.421, 5.81], [9.214, 2.897, 6.127], [5.839, 4.057, 14.176], [8.537, 1.519, 5.468], [8.112, 7.9, 6.134], [5.745, 7.101, 8.892], [7.882, 7.853, 7.755], [10.353, 6.924, 8.003], [9.992, 3.775, 10.558], [9.438, 10.489, 12.079], [0.135, 7.531, 9.492], [8.982, 10.031, 10.56], [9.337, 3.873, 12.1], [0.281, 6.168, 10.299], [7.291, 6.694, 8.744], [4.309, 4.074, 7.04], [6.65, 7.391, 12.054], [7.319, 5.971, 11.539], [3.362, 9.729, 8.55], [4.557, 2.524, 7.353], [8.149, 4.062, 5.743], [8.451, 0.153, 7.616], [8.473, 1.536, 8.485], [9.677, 8.688, 10.066], [4.12, 10.216, 9.903], [7.405, 5.312, 7.896], [1.519, 8.345, 9.499], [3.285, 7.091, 8.116], [7.002, 2.208, 8.554], [9.685, 7.836, 5.7], [10.068, 10.061, 15.89], [5.649, 5.805, 16.596], [7.996, 6.463, 10.134], [3.788, 4.986, 12.754], [5.678, 10.389, 18.462], [0.303, 10.546, 13.047], [6.343, 8.911, 11.558], [9.148, 0.959, 9.829], [5.771, 9.672, 15.716], [4.376, 4.826, 8.475], [3.043, 1.068, 12.399], [8.281, 2.703, 12.333], [6.504, 9.856, 12.884], [0.675, 4.637, 9.856], [0.984, 4.418, 8.231], [3.086, 0.378, 10.927], [3.707, 0.162, 13.59], [9.368, 2.627, 7.725], [8.559, 5.332, 12.322], [7.318, 6.586, 5.57], [1.026, 5.926, 5.974], [5.529, 4.662, 6.115], [-0.049, 10.591, 19.224], [3.116, 7.04, 21.761], [5.603, 1.794, 23.52], [3.116, 10.54, 21.762], [5.169, 3.451, 19.178], [5.646, 7.04, 21.563], [0.398, 7.036, 21.584], [6.45, 1.556, 14.253], [5.602, 5.291, 23.517], [2.804, 1.786, 23.581], [8.54, 9.374, 15.977], [8.043, 8.788, 23.583], [0.358, 5.287, 23.54], [5.603, 8.796, 23.513], [8.372, 3.533, 21.768], [6.864, 6.243, 15.58], [7.091, 10.887, 19.862], [3.516, 10.455, 19.224], [1.755, 5.048, 19.37], [9.623, 5.257, 19.933], [1.522, 5.444, 15.417], [5.645, 10.547, 21.559], [1.655, 7.037, 23.164], [4.141, 1.78, 19.922], [8.582, 7.007, 19.384], [1.054, 7.506, 14.163], [9.49, 1.785, 22.063], [6.989, 3.196, 15.635], [6.896, 10.538, 23.148], [9.49, 1.722, 19.997], [0.4, 10.538, 21.582], [2.298, 7.133, 17.869], [1.717, 9.508, 19.32], [1.654, 3.536, 23.163], [5.402, 7.111, 17.496], [9.487, 5.285, 22.066], [9.765, 8.713, 19.95], [6.896, 7.038, 23.15], [1.655, 10.537, 23.164], [8.372, 10.536, 21.766], [4.182, 8.695, 19.955], [9.614, 6.892, 14.669], [5.647, 3.536, 21.56], [0.305, 3.831, 15.132], [6.715, 2.24, 19.485], [7.047, 5.824, 19.35], [6.895, 3.534, 23.149], [2.803, 8.787, 23.58], [4.234, 5.29, 22.044], [2.07, 1.938, 17.166], [2.405, 5.227, 17.393], [0.4, 3.531, 21.581], [3.118, 3.538, 21.764], [5.554, 7.124, 19.464], [0.375, 3.697, 19.452], [1.579, 2.362, 15.305], [4.233, 8.791, 22.042], [4.235, 1.79, 22.043], [8.851, 3.552, 15.537], [0.359, 8.789, 23.54], [8.042, 5.284, 23.581], [7.089, 8.424, 19.708], [9.488, 8.788, 22.066], [4.139, 5.444, 16.1], [3.488, 3.312, 17.747], [3.072, 10.651, 17.268], [0.359, 1.789, 23.54], [8.045, 1.784, 23.582], [2.849, 7.755, 14.898], [8.373, 7.037, 21.771], [2.802, 5.289, 23.578], [4.497, 5.262, 19.851], [0.075, 0.504, 17.118], [1.419, 1.153, 12.67], [1.639, 7.452, 19.74], [1.872, 6.466, 12.607], [5.195, 3.8, 12.585], [8.387, 7.346, 15.818], [6.986, 1.559, 16.738], [0.039, 3.907, 13.187], [4.018, 2.368, 12.309], [1.39, 1.736, 19.084], [9.005, 6.996, 17.43], [2.505, 8.671, 16.619], [7.966, 1.011, 13.076], [9.991, 0.412, 14.449], [0.743, 3.768, 17.37], [6.939, 10.348, 17.066], [5.423, 10.567, 14.232], [8.331, 10.399, 18.404], [3.336, 5.922, 14.444], [6.115, 4.3, 17.209]]}, "run_times": ["melt and quench of 2 cells with the learned potential PET-MAD, 64 runs (164 atoms): 3,174 to 5,339 s each on 4 vCPUs (AMD EPYC, Intel Xeon).", "r²SCAN relaxation, 128 runs (164 atoms): 105 to 850 s each on 16 vCPUs (AMD EPYC, Intel Xeon).", "HSE06 single point, 4 runs (164 atoms): 424 to 1,184 s each on 16 vCPUs (AMD EPYC, Intel Xeon)."]}